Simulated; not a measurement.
{"formula": "RuP4", "space_group": "P-1", "property": "point defect", "of": {"defect": "S on P's site", "site": ["P", "2i", 0.273, 0.4272, 0.4508]}, "method": {"name": "r²SCAN supercell at one k-point, searched from several starting structures in PBEsol, corrected for its size, and set against HSE06's band edges", "program": "VASP 6.6.1, with our DFT code for the band edges and the permittivity, and pydefect 0.10.1 for the correction"}, "notes": ["Only the nearest neighbours are listed, so longer bonds may be left out.", "The remaining notes are on the crystal's structure and ground state.", "The gap in r²SCAN is typically 20 to 30% too narrow, by our tests."], "caution": "Some of these results are doubtful; see the notes after them.", "values": {"host_band_gap_eV": 1.93, "stable_charges": [1, 0], "further_charges_may_be_stable": true, "transition_levels": [{"charges": "+1/0", "above_valence_band_eV": 1.91, "below_conduction_band_eV": 0.02, "kind": "shallow donor"}], "formation_energy_with_fermi_level_at_valence_band_top_eV": {"+1": -0.32, "0": 1.59}, "formation_energy_with_fermi_level_in_mid_gap_eV": 0.65, "growth_for_these_energies": {"favours_the_defect": "most", "chemical_potentials_from_elements_at_0_K_eV": {"S": -0.25, "P": -0.19}, "in_equilibrium_with": ["solid P₄S₇ from the Materials Project", "solid RuPS from our own calculations"]}}, "structure": {"cell": {"a": 4.732, "b": 7.17, "c": 7.548, "alpha": 111.1, "beta": 90.37, "gamma": 100.52}, "sites": [["Ru", "1a", 0, 0, 0], ["Ru", "2i", 0.0587, 0.6265, 0.3291], ["P", "2i", 0.1787, 0.1616, 0.7849], ["P", "2i", 0.2059, 0.7042, 0.8759], ["P", "2i", 0.273, 0.4272, 0.4508], ["P", "2i", 0.3409, 0.914, 0.5625], ["P", "2i", 0.3912, 0.1691, 0.2316], ["P", "2i", 0.4016, 0.6317, 0.0993]], "relaxed_in": "r²SCAN", "starting_structure": "a measured one from the Crystallography Open Database"}, "ground_state": {"method": "r²SCAN", "program": "our DFT code", "energy_above_hull_meV_per_atom": 0, "magnetic_order": "none"}, "notes_on_the_results": {"notes": ["Charges from +1 to −1 were calculated, in a supercell of 75 atoms whose images lie 10.2 Å apart. There, at one mean-value k-point, away from Γ, VASP relaxed twelve defect structures with PBEsol, and then, with r²SCAN, the best at each charge that the defect held. A relaxation stops, often at its first step in the second functional, once it is predicted to gain under 4 meV more in the first or 8 meV in the second, and that gain is counted. One that runs out of steps may have up to 50 meV left. The size correction (after Kumagai and Oba) uses a static permittivity of 17.8 to 19.6 by axis. Of three sites it is on the one that is lowest at a charge of +1, by 0.06 and 0.12 eV in PBEsol. Its other charges were started only there, and on another site its levels may differ. Of the six sites that P has, only three were calculated.", "Aligned by the mean electrostatic potential, HSE06's valence-band top lies 0.39 eV below r²SCAN's, and its conduction-band bottom 0.21 eV above r²SCAN's, whose gap is 1.32 eV with the supercell's settings. Unless it is said below, a deep level stays put while those edges move, so its depth changes by that edge's shift.", "The level (+1/0) is shallow: no deeper state of its electron was found by a search that began in PBEsol, and a hydrogen-like model with a calculated band mass of 0.5 free-electron masses binds it by roughly 0.019 eV.", "At a charge of +1, it has 2 P at 2.15 to 2.23 Å and 2 Ru at 2.33 to 2.42 Å, where P had 2 P at 2.16 to 2.20 Å and 2 Ru at 2.32 to 2.38 Å.", "This method can miss carriers that trap themselves on low-spin Co in its oxides, so it may miss one on Ru here, and a shallow level may in truth be deep. At a charge of −1 the extra electrons spread widely from each of the search's usual starting structures that settled in PBEsol, whose conduction band lies too low. A DX centre isn't ruled out.", "With the Fermi level at the valence-band top, the formation energy is 3.78 eV at a charge of −1. By these runs that charge is never stable, and in a larger cell the defect may not keep it.", "With the Fermi level less than 0.32 eV above the valence-band top its energy is below zero, so it would form until it had pushed the Fermi level back."], "on_the_method": {"known_error": "Twenty donors' levels were 0.15 eV from measured ones on average, but the seven deeper than 0.1 eV were 0.4 off and the worst 1.4; formation energies were 0.5 eV off for Schottky and Frenkel pairs, nearly all in halides, and a like calculation of neutral oxygen vacancies was 0.8 eV off."}}, "run_times": {"this_property": ["Our DFT code, r²SCAN single point (15 atoms, 45 k-points): 9 s on 4 vCPUs (AMD EPYC).", "Our DFT code, HSE06 single point with band energies (15 atoms, 72 k-points, bands at 8 k-points): 4.9 min on 16 vCPUs (AMD EPYC).", "Our DFT code, r²SCAN single point with band energies (15 atoms, 96 k-points, bands at 4 k-points): 10 s on 16 vCPUs (Intel Xeon).", "Our DFT code, r²SCAN DFPT Γ-point phonons, permittivity and Born charges with their ground state (15 atoms, 72 k-points, 240-point k-mesh for the density and further k-points of its own for the field's response): 2.2 min on 16 vCPUs (AMD EPYC).", "pydefect, finite-size charge corrections, 12 runs: 1 to 3 s each on 4 vCPUs (AMD EPYC), summing to 30 s.", "Its runs, timed or not, include those on the perfect crystal, and any on an element, but not those behind its hull of competing phases."]}}